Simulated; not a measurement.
{"formula": "GdHSe", "space_group": "P-6m2", "property": "electric field gradients and quadrupole couplings", "method": {"name": "r²SCAN", "program": "dft", "known_error": "In our tests on 74 crystals, none a known magnet or with a U, 83 quadrupole couplings lay typically 10% from the measured ones, but small ones can be far off, and in four salts with nearly degenerate d orbitals Fe's Mössbauer splittings were mostly 1.6 to 3 times too large."}, "notes": ["The gradients are for atoms at rest. Vzz is the tensor's principal value of largest size. A coupling is the size of eQVzz/h, for the isotope's tabulated quadrupole moment Q (Stone, IAEA, INDC(NDS)-0833, 2021).", "Spin–orbit coupling is left out, which can move the gradients at and beside Gd. In our tests it moved some heavy elements' by next to nothing, and Bi's in Bi₂Se₃ by over half.", "The gradient at Gd is less sure than the known error says: in our tests on three metals, Gd's was 0.4 to 1.6 times the measured one.", "The gradients are those of the magnetic state, whose order, uneven filling of the orbitals or slight distortion can give a site a gradient or an asymmetry that the structure's symmetry forbids. Where it makes a site's atoms differ, the largest is given. An NQR line leaves out the hyperfine field of that order, which would split it.", "Our tests had no ²H.", "The remaining notes are on the crystal's structure and ground state.", "The gap in r²SCAN is typically 20 to 30% too narrow, by our tests.", "r²SCAN can choose the wrong magnetic order, or give one to a crystal that really has none."], "caution": "The crystal's structure or ground state is in some doubt; see the notes after the results.", "structure": {"cell": {"a": 3.882, "c": 3.954}, "sites": [["Gd", "1a", 0, 0, 0], ["H", "1c", "1/3", "2/3", 0], ["Se", "1f", "2/3", "1/3", 0.5]], "relaxed_in": "r²SCAN", "starting_structure": "a calculated one from the Materials Project"}, "values": {"sites": {"Gd": {"Vzz_1e21_V_per_m2": 6.67, "asymmetry": 0.02, "Vzz_axis": "along c", "isotope": "155Gd", "quadrupole_coupling_size_MHz": 205, "highest_NQR_line_MHz": 102}, "H": {"Vzz_1e21_V_per_m2": -0.47, "asymmetry": 0.0, "isotope": "2H", "quadrupole_coupling_size_MHz": 0.033, "highest_NQR_line_MHz": 0.024}, "Se": {"Vzz_1e21_V_per_m2": 4.34, "asymmetry": 0.02}}}, "ground_state": {"method": "r²SCAN", "program": "dft", "energy_above_hull_meV_per_atom": 0, "magnetic_order": "antiferromagnetic"}, "notes_on_the_results": {"notes": ["The remaining notes are on the crystal's structure and ground state.", "Learned potentials relaxed some other structures of this formula and put them higher, and DFT didn't calculate them, so one may still be lower."]}, "run_times": {"this_property": ["r²SCAN single point with electric field gradients (6 atoms, 500 k-points, spin-polarised): 27 s on 4 vCPUs (AMD EPYC)."]}}